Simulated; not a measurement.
{"compound": "Ga2(mmp)2(Me)4", "formula": "C14H34Ga2O4", "g_per_mol": 405.9, "ligands_with_charges_guessed_from_their_bond_lengths": {"mmp": "COCC(C)(C)[O-], bound by 1 O to 2 metal atoms in the start", "Me": "[CH3-], bound by 1 C in the start"}, "crystal": "This packing is hypothetical. The start is the measured structure of In2(mmp)2(Me)4 (at 150 K, Basharat et al., 2007, doi:10.1021/ic701372b; COD 4339028), with its In replaced by Ga. A real crystal of the compound, if there is one, may pack or join in another way, which would probably make it less volatile. As it's used here, it's in P2_1/c and is made of molecules, with 2 C14H34Ga2O4 in a primitive cell.", "method": "Plane-wave PAW DFT in VASP 6.6.1, at 520 eV, without spin–orbit coupling. rev-vdW-DF2 relaxed the crystal, with its cell and in its starting symmetry unless a mode at Γ proved clearly unstable, and the free molecule. r²SCAN-D4, r²SCAN+rVV10 and, in all but the dearest crystals, PBE0-D4 are single points on those structures. The compound is taken to stay this crystal and to evaporate whole: melting, other crystal forms, the loss of a ligand and decomposition weren't calculated, so a value doesn't show that it can be sublimed. Each molecule is in a cube that keeps it over 9 Å from its images, with a dipole correction. The crystal's k-mesh is 2×2×1 for its energies, in a primitive cell of 8.1×8.5×14.9 Å, and repeats over at least 10.5 Å for its relaxation. PBE0's exact exchange is cut off at 7 Å in both phases. No other size of molecule was tried in the vapour. Every method shares rev-vdW-DF2's harmonic vibrations. The crystal has no thermal expansion or disorder, which overstates the entropy of sublimation and the pressure. The gas is ideal, with one conformer and any mirror image. Above its melting point the real pressure is the liquid's, which is lower. The vibrations come from finite differences, of 0.007 Å in the gas and 0.015 Å in the crystal, in a cell of 324 atoms at one k-point, with Phonopy and no dipole–dipole correction. Imaginary modes count as real, and none as under 8 cm⁻¹. By our own approximation, each group that can turn has a weak further spring, so that its entropy tends to a free rotor's and doesn't grow without limit.", "known_errors": ["In a check against measurements, rev-vdW-DF2 met our marks for enthalpies and temperatures, but missed our mark for changes between like compounds. They're mostly halides, carbonyls, cyclopentadienyls and β-diketonates, with no amide or alkoxide. Some vibrations, single points and gases' shapes were redone after its first scores.", "On 69 measured crystals the enthalpy's mean error was 13% in rev-vdW-DF2, 13% in r²SCAN-D4, 19% in r²SCAN+rVV10 and 11% in PBE0-D4, with biases of +8%, +3%, +17% and +3%. Part of that is the measurements', as two of one compound differ by 13% on average, in the 39 that have several. In rev-vdW-DF2 the change between 92 like pairs was off by 14 kJ/mol (81% of its mean size), with the right sign in 40 of the 53 changes of 10 kJ/mol or more.", "On 29, the kelvins at which a measured pressure is reached were off by 8%, 12%, 8% and 12%, in that order of methods, and the pressures by a mean 1.0, 1.6, 1.0 and 1.7 powers of ten. For the 16 metal-organics, hypothetical packings included, log10 of the calculated pressure over the measured one averaged +1.2, +1.9, +0.1 and +2.4, and 9 M(acac)3's entropies of sublimation were 12 to 20% too high, which r²SCAN+rVV10's high enthalpies offset.", "Hypothetical packings were off by 24% in 25 enthalpies and 15% in 6 temperatures, in rev-vdW-DF2. The worst temperature, ZrBr4's, was off by -44%.", "A second DFT program, our DFT code, repeated 44 early crystals' static energies on the same structures. It differed by a mean 1.5% in r²SCAN+rVV10, but was always lower in rev-vdW-DF2: by 4 to 7% for compounds with carbon, and by up to 18% for halides.", "In small crystals, 680 eV (six tested) or finer grids (five) moved the static energies by 0.6% at most. Another 3 Å on the least vacuum and the mesh's least repeat (eleven) moved them by up to 0.3%, or 2% in SbI3. A larger cell for the vibrations moved six crystals' entropies by up to 1.6%, and their lowest optical modes by up to 7%, but in 39 whose first cell had forces of over 0.04 eV/Å it moved the entropy by up to 6%, and in 17 of those a low mode by 10 to 58%. ", "For a random 30 early molecules of over 35 atoms, a longer search of the gas's shapes, from another seed, gained at most 0.6 kJ/mol (0.3% of the static energy). "], "spin": {"net_unpaired_electrons": "0", "about": "No other spin of the crystal's own molecule was calculated. The monomer's spin was chosen separately."}, "sublimation": [{"change": "Ga2(mmp)2(Me)4, crystal → Ga2(mmp)2(Me)4, gas", "static_energy_kJ_per_mol": {"rev-vdW-DF2": 118.0, "r²SCAN-D4": 110.4, "r²SCAN+rVV10": 124.7, "PBE0-D4": 105.4, "range": "19.3 kJ/mol, 17% of their mean size"}, "enthalpy_at_298_K_kJ_per_mol": {"rev-vdW-DF2": 113.4, "r²SCAN-D4": 105.8, "r²SCAN+rVV10": 120.1, "PBE0-D4": 100.8, "range": "19.3 kJ/mol, 18% of their mean size"}, "entropy_at_298_K_and_1_bar_J_per_mol_K": 242, "zero_point_change_kJ_per_mol": -3.9}, {"change": "1/2 Ga2(mmp)2(Me)4, crystal → GaC7H17O2 (the monomer), gas", "static_energy_kJ_per_mol": {"rev-vdW-DF2": 125.5, "r²SCAN-D4": 127.8, "r²SCAN+rVV10": 136.7, "PBE0-D4": 126.3, "range": "11.2 kJ/mol, 9% of their mean size"}, "enthalpy_at_298_K_kJ_per_mol": {"rev-vdW-DF2": 119.4, "r²SCAN-D4": 121.6, "r²SCAN+rVV10": 130.5, "PBE0-D4": 120.1, "range": "11.1 kJ/mol, 9% of their mean size"}, "entropy_at_298_K_and_1_bar_J_per_mol_K": 223, "zero_point_change_kJ_per_mol": -5.0}], "vapour_pressure_over_the_crystal": {"°C": [25, 50, 100, 150], "log10_Pa": {"r²SCAN-D4": [-0.9, 0.5, 2.8, 4.5], "r²SCAN+rVV10": [-3.4, 0.8, 2.8], "PBE0-D4": [0.0, 1.3, 3.5, 5.1]}, "K_at_which_it_is_133_Pa_(1_Torr)": {"rev-vdW-DF2": 382, "r²SCAN-D4": 356, "r²SCAN+rVV10": 405, "PBE0-D4": 339, "range": "66 K, 18% of their mean size"}, "share_of_the_molecules_there": {"Ga2(mmp)2(Me)4": {"rev-vdW-DF2": 0.98, "r²SCAN-D4": 1.0, "r²SCAN+rVV10": 1.0, "PBE0-D4": 1.0}, "GaC7H17O2 (the monomer)": {"rev-vdW-DF2": 0.015, "r²SCAN-D4": 0.00047, "r²SCAN+rVV10": 0.0045, "PBE0-D4": 0.00011}}}, "parts_of_the_first_static_energy_kJ_per_mol": {"parting_the_rigid_molecules_in_rev-vdW-DF2": 122.4, "their_relaxing_in_the_gas_in_rev-vdW-DF2": -4.4, "the_D4_term_of_r²SCAN-D4": 75.1, "the_D4_term_of_PBE0-D4": 120.3}, "in_rev-vdW-DF2": {"mean_bonds_Å": {"relaxed_crystal": {"Ga–O": 2.003, "Ga–C": 1.977}, "gas": {"Ga–O": 2.001, "Ga–C": 1.974}}, "crystal": {"density_g_per_cm3": 1.434, "short_contacts_between_molecules_Å": {"C···H": 2.76, "H···H": 2.26, "O···H": 2.65, "Ga···C": 4.28}, "lowest_optical_modes_at_Γ_cm-1": "30 36 40 42 42 47 60 63 64 65 70 76", "space_group": "P2_1/c", "hall_symbol": "-P 2ybc", "cell_Å_and_degrees": [8.112, 14.898, 9.121, 90.0, 121.49, 90.0], "fractional_sites": "Ga 0.1415 0.9466 0.9647; O 0.0095 0.7831 0.8560; O 0.9008 0.9298 0.9645; C 0.1342 0.7078 0.8966; C 0.6479 0.8794 0.6779; C 0.6245 0.8525 0.9392; C 0.8733 0.7721 0.9092; C 0.7612 0.8601 0.8716; C 0.1078 0.9655 0.7364; C 0.3671 0.8959 0.1746; H 0.2407 0.7257 0.8617; H 0.0529 0.6479 0.8226; H 0.2101 0.6919 0.0355; H 0.5638 0.9417 0.6501; H 0.5470 0.8239 0.6079; H 0.7459 0.8860 0.6291; H 0.5225 0.7965 0.8760; H 0.5394 0.9145 0.9126; H 0.7063 0.8405 0.0789; H 0.7737 0.7156 0.8387; H 0.9499 0.7569 0.0485; H 0.1264 0.9020 0.6852; H 0.9627 0.9917 0.6438; H 0.2144 0.0140 0.7436; H 0.3478 0.9027 0.2848; H 0.5009 0.9315 0.2064; H 0.3876 0.8244 0.1577"}, "gas": {"Ga2(mmp)2(Me)4": {"search": "The learned potential OrbMol-v2 relaxed 40 shaken starts, with any groups turned, and no other isomer tried. DFT relaxed the shape that it has in the crystal's start, and the potential's lowest. They ended within 0.3 kJ/mol.", "ligand_atoms_at_bonding_distance": "Ga has 2 C and 2 O (×2)", "dipole_D": 0.0, "symmetry_within_0.3_Å": {"symmetry_number": 1}, "lowest_modes_cm-1": "31 40 46 67 69 74 87 94 104 106 110 119", "structure_Å": "Ga 1.480 -0.215 0.451; Ga -1.480 0.215 -0.451; O 1.581 -2.062 2.417; O -1.581 2.062 -2.417; O -0.342 -0.824 0.875; O 0.342 0.824 -0.875; C 2.513 -2.057 3.491; C -2.513 2.057 -3.491; C -0.477 -3.259 0.778; C -2.131 -1.886 2.102; C 0.477 3.259 -0.778; C 2.131 1.886 -2.102; C 0.227 -2.028 2.860; C -0.227 2.028 -2.860; C -0.681 -1.999 1.628; C 0.681 1.999 -1.628; C 2.501 -1.482 -0.663; C 2.095 1.110 1.782; C -2.501 1.482 0.663; C -2.095 -1.110 -1.782; H 2.401 -2.965 4.112; H 2.381 -1.166 4.132; H 3.518 -2.041 3.048; H -2.381 1.166 -4.132; H -3.518 2.041 -3.048; H -2.401 2.965 -4.112; H -0.736 -4.163 1.353; H 0.570 -3.341 0.456; H -1.118 -3.218 -0.113; H -2.406 -2.748 2.729; H -2.814 -1.867 1.238; H -2.278 -0.962 2.681; H 1.118 3.218 0.113; H 0.736 4.163 -1.353; H -0.570 3.341 -0.456; H 2.406 2.748 -2.729; H 2.814 1.867 -1.238; H 2.278 0.962 -2.681; H 0.008 -2.921 3.481; H 0.053 -1.118 3.470; H -0.008 2.921 -3.481; H -0.053 1.118 -3.470; H 2.893 -2.312 -0.058; H 1.851 -1.895 -1.450; H 3.350 -0.978 -1.149; H 1.227 1.582 2.268; H 2.694 1.903 1.308; H 2.719 0.645 2.558; H -2.893 2.312 0.058; H -1.851 1.895 1.450; H -3.350 0.978 1.149; H -2.694 -1.903 -1.308; H -2.719 -0.645 -2.558; H -1.227 -1.582 -2.268"}, "GaC7H17O2 (the monomer)": {"search": "The learned potential OrbMol-v2 relaxed 40 shaken starts, with its groups turned and its ligands swung about the metal. DFT relaxed the shape that it has in the crystal's start, and the potential's lowest. They ended within 0.3 kJ/mol.", "net_unpaired_electrons": 0, "ligand_atoms_at_bonding_distance": "Ga has 2 C and 2 O", "dipole_D": 3.71, "symmetry_within_0.3_Å": {"symmetry_number": 1, "is_chiral": true}, "lowest_modes_cm-1": "37 61 75 87 106 131 138 156 162 178 212 225", "structure_Å": "Ga 0.398 1.008 0.025; O 0.818 -1.057 -0.583; O -1.107 0.207 0.781; C 2.156 -1.572 -0.605; C 0.160 1.899 -1.719; C 1.781 1.384 1.379; C -2.123 -1.003 -1.078; C -2.323 -1.783 1.308; C -0.111 -1.878 0.171; C -1.422 -1.084 0.288; H 2.762 -0.869 -1.189; H 2.168 -2.562 -1.089; H 2.559 -1.654 0.419; H 0.447 1.217 -2.534; H -0.895 2.174 -1.863; H 0.774 2.807 -1.799; H 1.841 0.568 2.114; H 1.523 2.305 1.924; H 2.772 1.534 0.925; H -3.016 -0.367 -0.983; H -2.437 -1.999 -1.432; H -1.463 -0.557 -1.837; H -2.567 -2.814 1.004; H -3.261 -1.217 1.404; H -1.834 -1.803 2.294; H -0.236 -2.839 -0.360; H 0.313 -2.057 1.176"}}}, "run_times": ["r²SCAN single point on a molecule, to choose its spin, in VASP, 2 runs (27 to 54 atoms): 42 to 48 s each on 16 vCPUs (AMD EPYC).", "rev-vdW-DF2 relaxation of a crystal and its cell in VASP (108 atoms): 566 s on 16 vCPUs (AMD EPYC).", "rev-vdW-DF2 force constants of a crystal by finite differences in VASP, 11 runs (324 atoms): 2,303 to 3,276 s each on 32 vCPUs (AMD EPYC, Intel Xeon).", "phonons and free energies from the force constants, in Phonopy (108 atoms): 5 s on 4 vCPUs (AMD EPYC).", "single points on a crystal, up to r²SCAN+rVV10, in VASP (108 atoms): 276 s on 16 vCPUs (AMD EPYC).", "single points on a crystal, up to PBE0, in VASP (108 atoms): 1,631 s on 16 vCPUs (AMD EPYC).", "rev-vdW-DF2 single point on a molecule in its crystal's shape, in VASP (54 atoms): 120 s on 16 vCPUs (AMD EPYC).", "a search of a molecule's shapes, with the learned potential OrbMol-v2, 3 runs (27 to 54 atoms): 109 to 232 s each on 8 vCPUs (AMD EPYC, Intel Xeon).", "rev-vdW-DF2 relaxation of a molecule in VASP, 4 runs (27 to 54 atoms): 300 to 804 s each on 16 vCPUs (AMD EPYC).", "rev-vdW-DF2 force constants of a molecule by finite differences in VASP, 8 runs (27 to 54 atoms): 1,631 to 1,952 s each on 16 vCPUs (AMD EPYC, Intel Xeon).", "single points on a molecule, up to r²SCAN+rVV10, in VASP, 2 runs (27 to 54 atoms): 199 to 524 s each on 16 vCPUs (AMD EPYC, Intel Xeon).", "single points on a molecule, up to PBE0, in VASP, 2 runs (27 to 54 atoms): 129 to 412 s each on 16 vCPUs (AMD EPYC, Intel Xeon)."]}